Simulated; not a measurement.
{"formula": "InAl2P3", "space_group": "Cc", "property": "surface energy and band edges", "of": {"face": "(1 1 0)", "terminations": ["half a plane of P, with In at 0.24 Å and P at 1.06 Å beneath it as cut", "half a plane of P, with In at 0.74 Å beneath it as cut"]}, "method": {"name": "r²SCAN on a slab", "program": "dft"}, "notes": ["The cut leaves half of one plane on each side, and a face that ends in a whole plane can have very different values.", "The cut breaks 6.4 In–P (2.53 to 2.55 Å) and 4.3 Al–P (2.36 to 2.39 Å) bonds per nm², for the two new faces together.", "The slab's two sides differ, so its energy and stress are their means, and any pair of numbers is in the order of the terminations.", "The slab is bare and stoichiometric. A learned potential (PET-OMat) chose its cut.", "The remaining notes are on the crystal's structure and ground state.", "The gap in r²SCAN is typically 20 to 30% too narrow, by our tests."], "caution": "Some of these results are doubtful; see the notes after them.", "values": {"mean_surface_energy_J_per_m2": null, "ionisation_energy_eV": null, "electron_affinity_eV": null}, "structure": {"cell": {"a": 6.87, "b": 11.917, "c": 6.865, "beta": 109.34}, "sites": [["In", "4a", 0, 0.0863, 0], ["Al", "4a", 0.0002, 0.4172, 1], ["Al", "4a", 0.0007, 0.2535, 0.5006], ["P", "4a", 0.1067, 0.4179, 0.3672], ["P", "4a", 0.1331, 0.2609, 0.869], ["P", "4a", 0.137, 0.093, 0.3906]], "relaxed_in": "r²SCAN", "starting_structure": "a calculated one from the Alexandria database", "slab": {"atoms": 72, "thickness_A": 17.1, "surface_cell": {"a": 6.88, "b": 13.73, "gamma": 80.5}}}, "ground_state": {"method": "r²SCAN", "program": "dft", "energy_above_hull_meV_per_atom": 3, "magnetic_order": "none"}, "notes_on_the_results": {"notes": ["As cut, the slab has an electric field inside, from a polar cut or from charge that passes between its sides, and it wasn't relaxed. Another termination of this face needn't have one. Such a field tilts a slab's levels, and makes its energy depend on its thickness. So its figures are unreliable, and none is given as a value."], "on_the_method": {"known_error": "None applies, since it gives no value."}}, "run_times": {"this_property": ["The learned potential PET-OMat, first guess at the structure, which DFT may not use (12 atoms): 7 s on 4 vCPUs (Intel Xeon).", "The learned potential PET-OMat, screening and relaxations of candidate slabs, 5 runs (at most 128 atoms): from 31 s (1 face) to 5.4 min (14 faces) on 16 vCPUs (AMD EPYC), summing to 9.3 min.", "r²SCAN relaxation in a fixed cell (24 atoms, 9 k-points, cell with vacuum, 5 steps): 23 s on 4 vCPUs (AMD EPYC 9R45).", "r²SCAN relaxation in a fixed cell, 2 runs (cell with vacuum, 5 steps): 21 s (36 atoms, 9 k-points) and 65 s (108 atoms, 4 k-points) on 16 vCPUs (AMD EPYC).", "r²SCAN relaxation in a fixed cell (72 atoms, 4 k-points, cell with vacuum, 5 steps): 4 s on one H100 GPU.", "r²SCAN single point, 10 runs: from 7 s (12 atoms, 36 k-points) to 90 s (72 atoms, 4 k-points, cell with vacuum) on 4 vCPUs, summing to 3.9 min.", "r²SCAN single point, 17 runs: from 14 s (36 atoms, 9 k-points, cell with vacuum) to 2.2 min (72 atoms, 32 k-points, cell with vacuum) on 16 vCPUs (AMD EPYC), summing to 14 min.", "r²SCAN single point with band energies, 2 runs (cell with vacuum): 38 s (36 atoms, 9 k-points, bands at 20 k-points) and 1.8 min (108 atoms, 4 k-points, bands at 12 k-points) on 16 vCPUs (AMD EPYC).", "r²SCAN single point with band energies, 2 runs (12 atoms, bands at 1 k-point): 8 s (36 k-points) and 8 s (3×3×3 k-mesh) on 4 vCPUs (AMD EPYC).", "HSE06 single point (12 atoms, 36 k-points): 14 s on 16 vCPUs (AMD EPYC).", "HSE06 single point, 2 runs (4 k-points, cell with vacuum): 99 s (24 atoms) and 50 min (72 atoms) on 16 vCPUs (AMD EPYC).", "Together these used 21 vCPU-hours and 4 s of an H100.", "These runs were for 8 cuts of its faces together."]}}